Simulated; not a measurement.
{"subject": "Diffusion of one Ag adatom on two layers of pseudomorphic Ag on Mo(110)", "series": ["Adatoms on two layers of pseudomorphic Ag on Mo(110), in which the adatom changes", "Ag adatoms on Mo(110), with a pseudomorphic cap beneath them, in which the cap changes"], "substrate": "The cell has Ag₃₂Mo₄₈ and one adatom, in 10.89 × 10.89 Å at 109°, and is 24.4 Å high. It was cut from the bcc crystal (a = 3.143 Å in r²SCAN+rVV10), with close-packed rows along x, and its lowest 32 atoms are held. The added element's arrangement is a chosen model, begun on the sites that continue the metal's own stacking, and wasn't compared with others, such as mixed, clustered or misfitted ones. The clean slab was relaxed in each semilocal method, also from one random shake, after which it distorted by up to 0.56 Å in r²SCAN+rVV10 (which lowers the cell by 0.04 eV). Each method keeps its own lowest structure, and the others' began from r²SCAN+rVV10's. The lowest site's slab was also relaxed without its adatom. That found nothing lower in r²SCAN+rVV10 and PBEsol. It ended under that clean slab, by 0.12 eV in RPBE (with atoms moved by up to 1.5 Å). So there adsorption energies count from that reconstructed layer, which this cell's size may select, and whose arrangement the site may or may not share. The clean surface's other values, the changes from it and the names of places are of the first structure. No other reconstruction was tried, whatever the real face does.", "method": {"r²SCAN+rVV10": "Plane-wave PAW in the DFT code, with a cutoff of 450 eV (the middle of a smooth one), 3 × 3 k-points centred on Γ, Gaussian smearing of 0.15 eV extrapolated to zero, and a dipole correction. Sites and saddles were run without spin, unless a test of each found a lower magnetic state. Each site and saddle is converged to 0.03 eV/Å on DFT's own forces, and each saddle's DFT curvature along its path is negative or nearly zero, unless a doubt says otherwise. Forces had an SCF tolerance of 1e-6 eV an atom, which is looser than the default. Each energy had the default, and the program's search for lower electronic states.", "PBEsol": "Converged in the same way at its own lattice constant (-0.4%), with a cutoff of 420 eV. Its points began at r²SCAN+rVV10's, and it had no search of its own for other sites or paths.", "RPBE": "Converged in the same way at its own lattice constant (+1.0%), with a cutoff of 420 eV. r²SCAN+rVV10's points didn't give its barriers, so it had a search of its own, from those paths.", "search": "The learned potential PET-MAD-S v1.6.0 and then PET-OMAD-S v1.0.0, corrected to this case's 31 r²SCAN+rVV10 points, proposed the structures. From 9 unlike places it found 2 sites and traced 21 paths between sites, and 6 exchanges with one surface atom, of which DFT followed the lowest if it came within about 0.6 eV of the hops. Every energy here is DFT's, but which sites a saddle joins, and the stability of each point in other directions, rest on that corrected potential.", "left_out": "The energies have no zero-point or thermal part, and no spin–orbit coupling. The cell is neutral, and the surface has no defects but those named."}, "known_errors": ["No measurement on a strained, capped, alloyed or partly covered metal was compared. Against 87 measured barriers on flat faces, mostly of metals, r²SCAN+rVV10's median error is 26% (0.08 eV), more often too high than too low, which misses our mark of 20%. Between cases that share an adatom or a substrate and differ by over 0.1 eV, it has the right order in 169 of 186 pairs, with a mean error of 47% of the mean difference. The measurements have errors too, and those of different laboratories sometimes differ severalfold. On the 67 that all three have, the median errors are 25% in r²SCAN+rVV10, 26% in PBEsol and 19% in RPBE.", "Against 26 measured adsorption energies of metal atoms, nearly all on metals, r²SCAN+rVV10's median error is 26% (0.53 eV; always guessing the measured median gives 15%), and it binds too strongly in 21. That misses our mark of 10%.", "A harder search from other starts, begun on another potential, was made for 24 random cases of this sort. It changed none of 31 barriers by over 0.03 eV, and 2 more had a value in only one of the searches. Rearranged structures are only met by chance, and it met one over 0.1 eV below the usual search's lowest in 1 of those cases. In one its lowest site was 1.6 eV (20%) higher.", "In 15 random cases on flat metals, two more layers with a finer k-mesh and more vacuum changed barriers by a mean of 0.01 eV (2% of their mean size) and at most 0.03 eV, and adsorption energies by a mean of 0.04 eV (1% or less of their mean size) and at most 0.14 eV. In 1 case the larger cell gave no barrier. In one more the two cells' lowest sites were unlike structures, 2.8 eV apart.", "In 11 random cases on flat metals, a wider cell changed barriers by a mean of 0.01 eV (3% of their mean size) and at most 0.07 eV, and adsorption energies by a mean of 0.04 eV (1% of their mean size) and at most 0.11 eV. In one more the two cells' lowest sites were unlike structures, 1.1 eV apart."], "meanings": "An adsorption energy is from the clean slab and the free atom, and is negative where the atom binds. A barrier for hopping is the highest saddle on the lowest route that was found from the adatom's lowest site to a copy of it, less that site's energy. A structure counts as rearranged, and not as a site, if an atom of the slab has left its place, or if the adatom lies over 2 Å below where it would touch the slab from above (by covalent radii). In an exchange the adatom takes a surface atom's place, and that atom becomes the adatom. Its barrier also counts from the lowest site.", "doubts": ["Some of these results are doubtful; see the notes after them."], "energies_eV": {"barrier for exchange with a surface atom": {"r²SCAN+rVV10": 0.837, "PBEsol": 0.9, "RPBE": 0.486}, "adsorption energy": {"r²SCAN+rVV10": -2.602, "PBEsol": -2.552, "RPBE": -1.658}}, "not_found": ["The barrier for hopping in the easiest direction isn't given in r²SCAN+rVV10 and PBEsol, as r²SCAN+rVV10's lowest route slides a whole endless row of the surface, which only so small a cell allows. That route's top lies 0.24 and 0.26 eV above the site.", "The barrier for hopping in the easiest direction isn't given in RPBE, as RPBE's lowest route is at its top mostly a shift of the whole reconstructed layer, and not a move of the adatom. That route's top lies 0.16 eV above the site."], "agreement_between_methods": ["The adsorption energy spans 0.944 eV among these 3 methods, or 42% of their mean size.", "They agree on the sign of each energy that more than one of them gives."], "rates_per_second": {"about": "At 25, 100, 250 and 400 °C, for crossing one copy of that saddle from the site that its barrier counts from, by transition-state theory with no tunnelling or recrossing. The prefactors haven't been checked against measurements, and an error of 0.1 eV in a barrier changes a rate 49-fold at 25 °C and 5.6-fold at 400 °C.", "exchange with a surface atom": {"prefactor": "6.2e12, 7.8e12, 1.1e13, 1.4e13 (assumed to be kT/h, so these rates may be tenfold off or more)", "r²SCAN+rVV10": "4.4e-2, 3.9e1, 9.4e4, 7.6e6", "PBEsol": "3.8e-3, 5.4e0, 2.3e4, 2.6e6", "RPBE": "3.8e4, 2.1e6, 2.3e8, 3.2e9", "fastest_over_slowest": "1.0e7, 3.9e5, 9.7e3, 1.3e3"}}, "routes_in_r²SCAN+rVV10": {"barrier for exchange with a surface atom": "On the corrected potential the Ag atom that is pushed out ends 3.2 Å from where the adatom was, along [001]."}, "sites_and_saddles_in_r²SCAN+rVV10": {"lowest site": {"place": "a long bridge (the lattice's own site)", "nearest_neighbours_A": "1 Ag at 2.74, 1 Ag at 2.75, 1 Ag at 2.77, 1 Ag at 2.78", "height_over_the_clean_slab's_outermost_atom_A": 2.0, "most_displaced_atom_of_the_slab": "Ag, by 0.52 Å", "adatom's_Bader_charge_e": 0.0, "adatom's_Hirshfeld_moment_muB": 0.0, "change_in_the_work_function_eV": -0.18, "atoms_around_the_adatom_A": "Ag 0.00 0.00 0.00; Ag -1.33 -1.27 -2.03; Ag 1.33 1.49 -1.89; Ag 1.41 -1.26 -2.02; Ag -1.41 1.48 -1.88; Ag -0.15 -3.78 -1.99; Ag -0.16 0.33 -4.28"}, "saddle of the hop, whose barrier isn't given": {"energy_over_the_lowest_site_eV": 0.242, "nearest_neighbours_A": "1 Ag at 2.66, 1 Ag at 2.67, 1 Ag at 3.06, 1 Ag at 3.10", "height_over_the_clean_slab's_outermost_atom_A": 2.19, "most_displaced_atom_of_the_slab": "Ag, by 0.75 Å", "adatom's_Bader_charge_e": 0.01, "adatom's_Hirshfeld_moment_muB": 0.0, "change_in_the_work_function_eV": -0.23, "adatom's_rough_share_of_the_motion_along_the_path": 0.96, "atoms_around_the_adatom_A": "Ag 0.00 0.00 0.00; Ag -0.65 1.20 -2.28; Ag 0.73 -1.38 -2.16; Ag -1.97 -1.29 -1.95; Ag 2.07 1.12 -2.02; Ag -3.36 1.16 -2.14"}, "saddle of the exchange": {"energy_over_the_lowest_site_eV": 0.837, "nearest_neighbours_A": "1 Ag at 2.65, 1 Ag at 2.71, 2 Ag at 2.74", "height_over_the_clean_slab's_outermost_atom_A": 1.78, "most_displaced_atom_of_the_slab": "Ag, by 2.21 Å, with its neighbours 1 Ag at 2.65, 1 Ag at 2.71, 1 Ag at 2.73, 1 Ag at 2.74 Å", "adatom's_Bader_charge_e": -0.02, "adatom's_Hirshfeld_moment_muB": 0.0, "change_in_the_work_function_eV": -0.1, "adatom's_rough_share_of_the_motion_along_the_path": 0.34, "atoms_around_the_adatom_A": "Ag 0.00 0.00 0.00; Ag -1.52 -2.17 0.00; Ag 1.12 1.68 -1.81; Ag 1.79 -0.99 -1.81; Ag -1.61 1.35 -1.75; Ag -3.34 -1.10 -1.75; Ag 0.01 -3.53 -1.81; Ag -0.12 0.32 -4.05"}}, "in_the_other_searches": {"RPBE": {"lowest site": {"nearest_neighbours_A": "2 Ag at 2.80, 1 Ag at 2.97, 1 Ag at 2.98", "size_of_the_adatom's_moment_muB": 0.0}, "saddle of the easiest hop": {"place": "0.3 Å from a long bridge (the lattice's own site)", "nearest_neighbours_A": "2 Ag at 2.79, 2 Ag at 3.01", "size_of_the_adatom's_moment_muB": 0.0}}}, "clean_surface": {"work_function_eV": {"r²SCAN+rVV10": 4.47, "PBEsol": 4.57, "RPBE": 4.27}, "top_layer's_d_band_centre_from_the_Fermi_level_eV": {"r²SCAN+rVV10": {"Ag": -4.47}}}, "free_atom": {"moment_muB": {"r²SCAN+rVV10": 1.0, "PBEsol": 1.0, "RPBE": 1.0}}, "notes_on_the_results": {"doubts": ["The search in RPBE ended with a site or path that DFT hadn't converged and that might change a barrier.", "The separate search in RPBE gave a lower barrier for exchange with a surface atom. Its saddle isn't quite r²SCAN+rVV10's, so the difference may be a missed path's, and not the functional's.", "At the saddle of the hop an atom far from the adatom has moved by 0.7 Å, so its energy probably depends on the cell's size."]}, "run_times": ["r²SCAN+rVV10 relaxation of a bulk metal in the DFT code (1 atoms): 9 s on 8 vCPUs (AMD EPYC).", "r²SCAN+rVV10 relaxation of a clean slab (80 atoms): 612 s on 16 vCPUs (AMD EPYC).", "search for sites and paths on the learned potential PET-MAD-S v1.6.0 (81 atoms): 1,300 s on 8 vCPUs (AMD EPYC).", "r²SCAN+rVV10 single points that steer the search in the DFT code, 6 runs (81 atoms): 121 to 415 s each on 16 vCPUs (AMD EPYC, Intel Xeon).", "search for sites and paths on the learned potential PET-OMAD-S v1.0.0, corrected to the DFT points so far, 7 runs (81 atoms): 650 to 1,398 s each on 16 vCPUs (AMD EPYC, Intel Xeon).", "r²SCAN+rVV10 points that settle a minimum, and its search for lower states, in the DFT code, 2 runs (81 atoms): 737 to 961 s each on 16 vCPUs (AMD EPYC, Intel Xeon 6975P-C).", "r²SCAN+rVV10 points that settle a saddle, and its search for lower states, in the DFT code, 2 runs (81 atoms): 964 to 1,023 s each on 16 vCPUs (Intel Xeon, Intel Xeon 6975P-C).", "r²SCAN+rVV10 single point of a clean slab, with the search for lower states, in the DFT code (80 atoms): 872 s on 16 vCPUs (AMD EPYC).", "r²SCAN+rVV10 states of a free atom in the DFT code (1 atoms): 28 s on 8 vCPUs (AMD EPYC).", "r²SCAN+rVV10 single points for the adatom's vibrations in the DFT code, 2 runs (81 atoms): 271 to 607 s each on 16 vCPUs (AMD EPYC 9755, Intel Xeon).", "PBEsol relaxation of a bulk metal in the DFT code (1 atoms): 7 s on 8 vCPUs (AMD EPYC).", "PBEsol relaxation of a clean slab, 2 runs (80 atoms): 41 to 298 s each on 16 vCPUs (AMD EPYC).", "PBEsol single point of a clean slab, with the search for lower states, in the DFT code (80 atoms): 490 s on 16 vCPUs (AMD EPYC).", "PBEsol states of a free atom in the DFT code (1 atoms): 9 s on 8 vCPUs (AMD EPYC).", "PBEsol points that settle a minimum, and its search for lower states, in the DFT code (81 atoms): 395 s on 16 vCPUs (Intel Xeon).", "PBEsol points that settle a saddle, and its search for lower states, in the DFT code, 2 runs (81 atoms): 480 to 731 s each on 16 vCPUs (Intel Xeon).", "RPBE relaxation of a bulk metal in the DFT code (1 atoms): 7 s on 8 vCPUs (AMD EPYC).", "RPBE relaxation of a clean slab, 2 runs (80 atoms): 59 to 320 s each on 16 vCPUs (AMD EPYC).", "RPBE single point of a clean slab, with the search for lower states, in the DFT code (80 atoms): 504 s on 16 vCPUs (AMD EPYC).", "RPBE states of a free atom in the DFT code (1 atoms): 10 s on 8 vCPUs (AMD EPYC).", "RPBE points that settle a minimum, and its search for lower states, in the DFT code, 15 runs (81 atoms): 391 to 1,716 s each on 16 vCPUs (AMD EPYC, AMD EPYC 9755, Intel Xeon).", "RPBE points that settle a saddle, and its search for lower states, in the DFT code, 24 runs (81 atoms): 323 to 1,436 s each on 16 vCPUs (AMD EPYC, AMD EPYC 9755, Intel Xeon, Intel Xeon 6975P-C).", "search for sites and paths on the learned potential PET-OMat-S v1.0.0, corrected to the DFT points so far, 26 runs (81 atoms): 372 to 3,853 s each on 16 vCPUs (AMD EPYC, Intel Xeon).", "RPBE single points that steer the search in the DFT code, 25 runs (81 atoms): 79 to 643 s each on 16 vCPUs (AMD EPYC, AMD EPYC 9755, Intel Xeon, Intel Xeon 6975P-C, Intel Xeon Platinum 8175M).", "RPBE single points that steer the search in the DFT code, 10 runs (81 atoms): 11 to 31 s each on one H100.", "RPBE points that settle a saddle, and its search for lower states, in the DFT code, 8 runs (81 atoms): 35 to 51 s each on one H100.", "RPBE points that settle a minimum, and its search for lower states, in the DFT code, 3 runs (81 atoms): 32 to 43 s each on one H100.", "search for sites and paths on the learned potential PET-OMat-S v1.0.0, corrected to the DFT points so far (81 atoms): 1,140 s on 8 vCPUs (AMD EPYC).", "r²SCAN+rVV10 points that settle a minimum, and its search for lower states, in the DFT code, 2 runs (81 atoms): 39 to 58 s each on one H100.", "PBEsol points that settle a minimum, and its search for lower states, in the DFT code (81 atoms): 60 s on one H100.", "r²SCAN+rVV10 relaxation of a clean slab (80 atoms): 19 s on one H100.", "r²SCAN+rVV10 single point of a clean slab, with the search for lower states, in the DFT code (80 atoms): 36 s on one H100.", "PBEsol relaxation of a clean slab (80 atoms): 27 s on one H100.", "PBEsol single point of a clean slab, with the search for lower states, in the DFT code (80 atoms): 23 s on one H100.", "RPBE relaxation of a clean slab (80 atoms): 13 s on one H100.", "RPBE single point of a clean slab, with the search for lower states, in the DFT code (80 atoms): 44 s on one H100."]}